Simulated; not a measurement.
{"formula": "Sr2TiIrO6", "space_group": "Fm-3m", "property": "Bader charges", "method": {"name": "r²SCAN, with Bader's analysis of the density", "program": "our DFT code", "known_error": "In our tests on over 100 crystals, our DFT code's and VASP's mean charges of an element differed by 0.01 e in the median, and by about 0.3 e at most, in perchlorates, where our DFT code's match a calculation with all the electrons."}, "notes": ["A Bader charge is not an oxidation state: in a salt it's usually smaller, and in an alloy it also counts how the atoms share the space.", "Our own script averages the atoms' charges, and gives any maximum of the density on a bond between two like atoms of a non-metal or metalloid to those atoms.", "Electrons between the atoms, as in an electride, count as an atom's unless the density has a maximum there.", "The values leave out spin–orbit coupling.", "The remaining notes are on the crystal's structure and ground state.", "Without a U, r²SCAN can turn an insulating oxide or halide with moments into a metal.", "r²SCAN can give a metal moments that are too large, or that the real one lacks, and can choose the wrong order."], "caution": "The crystal's structure or ground state is in some doubt; see the notes after the results.", "values": {"mean_charges_e": {"Sr": 1.64, "Ti": 2.29, "Ir": 1.82, "O": -1.23}, "mean_basin_volumes_Å3": {"Sr": 15.6, "Ti": 6.7, "Ir": 11.4, "O": 11.9}}, "structure": {"cell": {"a": 7.847}, "sites": [["Sr", "8c", 0.25, 0.25, 0.25], ["Ti", "4a", 0, 0, 0], ["Ir", "4b", 0.5, 0.5, 0.5], ["O", "24e", 0.2475, 0, 0]], "relaxed_in": "r²SCAN", "starting_structure": "a calculated one from the Alexandria database"}, "ground_state": {"method": "r²SCAN", "program": "our DFT code", "energy_above_hull_meV_per_atom": 0, "magnetic_order": "ferromagnetic"}, "notes_on_the_results": {"notes": ["The remaining notes are on the crystal's structure and ground state.", "The Ir ions lie on a symmetry axis and, by a rough count from the net moment, may have their d level partly filled. Uniform strains that split it led to no clearly lower state, but no run started from a Jahn–Teller distortion that alternates from ion to ion. So r²SCAN could have missed a gap that needs such a distortion, or an order of the orbitals or charges.", "The moments vanish in a run with spin–orbit coupling, so the magnetic order that is given may exist only without it."]}, "run_times": {"this_property": ["Our DFT code, r²SCAN single point with Bader charges (10 atoms, 1,024 k-points, spin-polarised): 24 s on 4 vCPUs (Intel Xeon)."]}}